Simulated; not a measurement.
{"formula": "Li2CaZrCl8", "space_group": "P-1", "property": "relaxed structure and formation energy", "method": {"name": "r²SCAN+rVV10", "program": "dft"}, "notes": ["The hull is built from a list of measured and predicted phases of these elements, in the same method. Most of those were relaxed by a learned potential and then loosely by DFT, which in a few left the potential's cell as it was.", "In our tests the cohesive energies of 22 transition metals missed by 0.4 eV per atom on average, and a compound carries its elements' errors in proportion.", "A label such as Cl1 counts that element's sites, in the structure's order.", "Our list of phases has no other structure of this formula, so none was compared.", "The gap of a halide in r²SCAN+rVV10 is typically 25 to 35% too narrow, by our tests."], "values": {"formation_energy_eV_per_atom": -2.28, "energy_above_hull_meV_per_atom": 48, "cohesive_energy_eV_per_atom": 4.11, "band_gap_eV": 3.49, "gap_is_direct": false, "least_direct_gap_eV": 3.6, "density_g_per_cm3": 2.38, "volume_Å3_per_atom": 24.93, "magnetic_order": "none", "dimensions_of_bonding": 3, "is_polar": false, "nearest_neighbours_Å": {"Li–Cl": 2.32, "Zr–Cl": 2.44, "Ca–Cl": 2.66}, "neighbours": {"Li": "4 Cl at 2.32 to 2.46 Å [LiCl₄ tetrahedron, angles 98 to 123°]", "Ca": "6 Cl (2 at 2.66, 2 at 2.76 and 2 at 2.81 Å) [CaCl₆ octahedron, angles 78 to 102°]", "Zr": "6 Cl (2 at 2.44, 2 at 2.47 and 2 at 2.53 Å) [ZrCl₆ octahedron]", "Cl1": "1 Zr at 2.47 Å and 1 Ca at 2.76 Å", "Cl2": "1 Li at 2.46 Å, 1 Zr at 2.53 Å and 1 Ca at 2.81 Å", "Cl3": "1 Li at 2.36 Å and 1 Zr at 2.44 Å", "Cl4": "2 Li at 2.32 and 2.33 Å (82° apart) and 1 Ca at 2.66 Å"}, "shortest_distances_of_other_pairs_Å": {"Li–Li": 3.06, "Ca–Zr": 3.95}, "lowest_mixture_of_other_formulas": [{"formula": "Li2ZrCl6", "space_group": "P-31c", "share_of_atoms": 0.75, "formation_energy_eV_per_atom": -2.168, "structure_is_by_analogy": true}, {"formula": "CaCl2", "space_group": "Pbca", "share_of_atoms": 0.25, "formation_energy_eV_per_atom": -2.808, "structure_is_by_analogy": true}], "energy_above_that_mixture_meV_per_atom": 48}, "structure": {"cell": {"a": 6.342, "b": 6.386, "c": 7.908, "alpha": 72.54, "beta": 89.09, "gamma": 78.55}, "sites": [["Li", "2i", 0.4583, 0.3523, 0.184], ["Ca", "1a", 0, 0, 0], ["Zr", "1b", 0, 0, 0.5], ["Cl", "2i", 0.1219, 0.2246, 0.6697], ["Cl", "2i", 0.1013, 0.2531, 0.2111], ["Cl", "2i", 0.3588, 0.7615, 0.5361], ["Cl", "2i", 0.3924, 0.7404, 0.0608]], "relaxed_in": "r²SCAN+rVV10", "before_relaxation": {"source": "a calculated one from the Alexandria database", "space_group": "P-1", "cell": {"a": 6.554, "b": 6.829, "c": 8.061, "alpha": 73.32, "beta": 88.72, "gamma": 77.95}, "sites": [["Li", "2i", 0.4588, 0.358, 0.1831], ["Ca", "1a", 0, 0, 0], ["Zr", "1b", 0, 0, 0.5], ["Cl", "2i", 0.1249, 0.2027, 0.6738], ["Cl", "2i", 0.1295, 0.2162, 0.2206], ["Cl", "2i", 0.3393, 0.7514, 0.5503], ["Cl", "2i", 0.3687, 0.7255, 0.0548]]}}, "notes_on_the_results": {"notes": ["DFT reaches this structure both by itself and after a learned potential has taken the relaxation's first steps. No distortion of lower symmetry was looked for, except any that an order of spins or orbitals brings, so the crystal may be unstable against one.", "Through its 4 Cl, Li shares an edge with 1 Li, and corners with 3 Ca and 2 Zr. Through its 6 Cl, Ca shares edges with 2 Zr, and corners with 6 Li. Through its 6 Cl, Zr shares edges with 2 Ca, and corners with 4 Li.", "The formation energy is relative to bcc Li, fcc Ca, ω-Zr (lower in r²SCAN+rVV10 than its usual form) and Cl₂ molecules.", "The CaCl₂ in the mixture lies 10 meV per atom below a measured form, which is in space group Pnnm (COD 1011280).", "No moments survive from a start with parallel spins.", "The band gap is indirect, from Γ to the zone-boundary point k = (0, 0.5, 0). The least direct gap lies at a point near k = (−0.06, 0.46, 0.03). Here k is in the reciprocal axes of the conventional cell."], "on_the_method": {"known_error": "On compounds with a large volume per atom in our tests, it missed measured formation enthalpies by 0.06 eV per atom and volumes by 1.7% on average. Its competing phases and elements may have used any of our builds. Put on one zero, their energies agreed within 0.13 meV per atom in nine of ten, but about one magnetic run in fifty ended in another state."}}, "run_times": {"relaxation_and_ground_state": ["The learned potential PET-MAD, first guess at the structure, which DFT may not use (12 atoms): 27 s on 4 vCPUs (Intel Xeon).", "r²SCAN+rVV10 single point, 3 runs (12 atoms): from 10 s (144 k-points) to 15 s (36 k-points, spin-polarised) on 16 vCPUs (Intel Xeon), summing to 36 s.", "r²SCAN+rVV10 relaxation, 3 runs (12 atoms): from 8 s (36 k-points, 6 steps) to 9 s (18 k-points, 2 steps) on 16 vCPUs (Intel Xeon), summing to 25 s.", "r²SCAN+rVV10 single point with band energies, 2 runs (12 atoms, 36 k-points): 8 s (bands at 45 k-points) and 12 s (bands at 100 k-points) on 16 vCPUs (Intel Xeon).", "r²SCAN+rVV10 single point with band energies (12 atoms, 36 k-points, bands at 15 k-points): 12 s on 4 vCPUs (Intel Xeon).", "Together these used 24 vCPU-minutes."]}}